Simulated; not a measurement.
{"formula": "Sr2Ag3Al5", "space_group": "Ibam", "property": "orbital make-up of the electronic states", "method": {"name": "r²SCAN, with Löwdin's projections of the states", "program": "our DFT code", "known_error": "In our tests on 61 crystals, our DFT code and VASP agreed within 0.05 eV on a centre and 1 point on a share nine times in ten, but another choice of orbitals often changes a share by 10 to 60% of itself, and typically moves a centre by 0.1 eV, or by 0.3 for an early metal's d and 0.7 for a metal's p."}, "notes": ["Our DFT code projects the states on free atoms' orbitals, made orthogonal by Löwdin's method, and our own script averages over energy, so counts and shares are approximate.", "A shell's centre is the mean energy of the middle 80% of its filled states, over all its element's atoms, and its marks are the means around their 10% and 90% points. Its count includes its share of the bonds, so a formally empty shell has one too.", "Energies are from the Fermi level, and states are counted down to −12 eV, or −17 for Al 3p. A shell may have gaps between its marks, so its centre is a mean and needn't be a level. Weight in a distant band can pull a mark far out, and the centre too.", "Densities of states are of both spins, and are converged to about 5%, except beside narrow peaks and in dips. Those at the Fermi level are averaged over about 0.1 eV, so beside a steep edge they take in its tail.", "The rest of the states lies in shells that aren't named, such as most elements' outer s, or in no orbital, as between the atoms. Most metals' empty p shells aren't projected on, so their neighbours' counts and shares take in part of that weight.", "The empty d shell of Sr is projected on for the shares, and not for the counts.", "The d shell of Sr is wide enough to take in part of the neighbours' states, so its weight at the Fermi level can be too high."], "structure": {"cell": {"a": 11.252, "b": 12.477, "c": 6.248}, "sites": [["Sr", "8j", 0.2463, 0.1269, 0], ["Ag", "4a", 0, 0, 0.25], ["Ag", "8j", 0.1378, 0.3791, 0], ["Al", "4b", 0.5, 0, 0.25], ["Al", "8g", 0, 0.2591, 0.25], ["Al", "8j", 0.127, 0.8729, 0]], "relaxed_in": "r²SCAN", "starting_structure": "a calculated one from the Alexandria database"}, "values": {"filled_shells": {"Ag 4d": {"electrons_per_atom": 9.8, "centre_eV": -5.47, "lower_mark_eV": -6.1, "upper_mark_eV": -4.6}, "Al 3p": {"electrons_per_atom": 2.5, "centre_eV": -2.54, "lower_mark_eV": -6.3, "upper_mark_eV": -0.4}}, "states_at_the_fermi_level_per_eV_per_atom": 0.42, "mean_states_per_eV_per_atom_in_ranges_from_the_fermi_level": {"−1.5 to 0 eV": 0.46, "−0.3 to 0 eV": 0.44, "0 to 0.3 eV": 0.38, "0 to 1.5 eV": 0.32}, "shares_at_the_fermi_level_percent": {"Al 3p": 57, "Sr 4d": 24, "Ag 4d": 5, "the rest": 14}, "states_at_the_fermi_level_per_eV_per_atom_of_its_element": {"Sr 4d": 0.5, "Ag 4d": 0.065, "Al 3p": 0.48}}, "ground_state": {"method": "r²SCAN", "program": "our DFT code", "energy_above_hull_meV_per_atom": 24, "magnetic_order": "none"}, "notes_on_the_results": {"notes": ["Within 1.5 eV of the Fermi level the density of states, per eV and atom and averaged over about 0.1 eV, is highest (0.55) at −0.60 eV. Within 1.5 eV of the Fermi level it is lowest (0.23) at +1.45 eV."]}, "run_times": {"this_property": ["Our DFT code, r²SCAN single point with density of states, 2 runs (20 atoms, 7×7×7 k-mesh, 12×12×12 k-mesh for the density of states): 99 s to 1.7 min each on 16 vCPUs (AMD EPYC).", "Of these, the runs added for the analysis of the shells (methods run: r²SCAN) used 26 vCPU-minutes.", "Of these, the runs added for the analysis of the Fermi level (methods run: r²SCAN) used 27 vCPU-minutes.", "A calculation may also rest on runs that weren't added for it."]}}